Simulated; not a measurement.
{"formula": "Ca2MnNpO6", "space_group": "R-3", "property": "magnetic ground state among collinear orders", "method": {"name": "r²SCAN+U (U = 1.7 eV on Mn)", "program": "dft", "known_error": "On oxides and halides with a U in our tests, it told rightly whether a magnet has a net moment or is an antiferromagnet in 158 of 184, missed measured ordered moments by 0.3 μB on average, and gave an order to 10 of 11 that really have none."}, "notes": ["The moments are spins alone, and a site's is that within a sphere whose radius is about 0.4 of its atom's shortest bond.", "The values with spin–orbit coupling rest on a further run, with no atom moved and the spins started along c. All the others leave it out. A small change in an actinide's spin doesn't show that the coupling matters little.", "A partly filled 5f shell has several states in r²SCAN, and a calculation can end in one that is up to 0.1 eV per atom above the lowest, with another gap and another ranking of the magnetic orders.", "The moments on neptunium are the spins alone, without the orbital moment, which opposes the spin and is usually as large or larger. The real moments on neptunium, and their order, may be quite different, or they may vanish.", "The fillings of the 5f orbitals in these states weren't compared, so some of the difference between them may not be a coupling of the spins.", "r²SCAN puts the filled 5f levels of neptunium too high and the empty ones too low, so the real gap may be much wider than r²SCAN's, as it was by 1.5 to 2 eV in our tests of three dioxides."], "caution": "Some of these results are doubtful; see the notes after them.", "values": {"magnetic_order": "ferromagnetic", "kind_of_order_is_decided_in_this_method": true, "net_moment_μB_per_formula_unit": 6.0, "magnetisation_T": 0.53, "site_moments_μB": {"Mn": 4.07, "Np": 1.32, "O": -0.04}, "with_spin_orbit": {"sizes_of_spin_moments_μB": {"Mn": 4.07, "Np": 1.21}, "net_spin_moment_μB_per_formula_unit": 5.92}, "without_it_on_the_same_k_points": {"sizes_of_spin_moments_μB": {"Mn": 4.07, "Np": 1.31}, "net_spin_moment_μB_per_formula_unit": 6.0}, "list_of_orders": [{"order": "parallel spins", "energy_meV_per_magnetic_atom": 0}, {"order": "spins opposed in 1/4 of the Mn–Np pairs at 4.05 Å and 1/6 of the Mn–Mn pairs at 5.71 Å", "energy_meV_per_magnetic_atom": 27}, {"order": "spins opposed in 1/3 of the Mn–Np pairs at 4.05 Å and 2/3 of the Mn–Mn pairs at 5.71 Å", "energy_meV_per_magnetic_atom": 31}, {"order": "Mn opposed to Np (spins opposed in all of the Mn–Np pairs at 4.05 Å and none of the Mn–Mn pairs at 5.71 Å) (0.7 μB on Np)", "energy_meV_per_magnetic_atom": 96}]}, "structure": {"cell": {"a": 5.735, "c": 13.959}, "sites": [["Ca", "6c", 0, 0, 0.2293], ["Mn", "3a", 0, 0, 0], ["Np", "3b", 0, 0, 0.5], ["O", "18f", 0.003, 0.4039, 0.7548]], "relaxed_in": "r²SCAN+U (U = 1.7 eV on Mn)", "starting_structure": "a calculated one from the Alexandria database"}, "ground_state": {"method": "r²SCAN+U", "program": "dft", "energy_above_hull_meV_per_atom": 53}, "notes_on_the_results": {"notes": ["By their coarse meshes of k-points, the list's energies can be several meV off.", "The pairs that O bridges at over 140° are Mn–O–Np at 4.05 Å (149°).", "This is the lowest state found from eight collinear starts. The list's distances and energies, per Mn or Np atom, are from rougher runs with fewer k-points, on the structure relaxed from parallel spins. With the two compared states relaxed and with the full k-points, the best other state of short period (spins opposed in 1/3 of the Mn–Np pairs at 4.05 Å and 2/3 of Mn–Mn at 5.71 Å) lies 30 meV per Mn or Np atom higher. An order that turns over less often, as with two layers up and two down, or unevenly, as with one spin in four, lies closer to parallel spins, at +25 meV per Mn or Np atom with the full k-points, but isn't counted as the best other state. The list leaves out further states, from +53 up."]}}